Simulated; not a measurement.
{"reaction": "PH2(OH) → PH2 + OH", "what": "Loss of OH from hydroxyphosphine as a radical, in the gas", "ligands": {"OH": "hydroxo"}, "about": "Each species is calculated as one uncharged molecule in vacuum, in its lowest form found, whatever its form in a real solid, liquid or vapour. Molecules are chosen to fill series, and some have never been made.", "series": ["Loss of OH from MH2(OH) as a radical, in the gas", "Loss of X from PH2X as a radical, in the gas", "Loss of OH from P(OH)Z2 as a radical, in the gas"], "method": {"program": "The DFT code, in Gaussian basis sets, with all electrons and scalar relativity (X2C).", "structures": "Shapes, conformers and spins were searched with the learned potential OrbMol-v2. The lowest few of each spin were then relaxed in PBE0-D3(BJ), which also gave the harmonic vibrations. That used x2c-TZVPPall on C and H, and the energies' basis on other atoms.", "energies": "Single points on those structures, each with a search for lower electronic states, in x2c-TZVPPall (quadruple zeta from K on) with added diffuse functions, and with no counterpoise correction. Open shells are unrestricted, and so is a singlet where that lowers it. Each species has the spin that is lowest in ωB97M-V, which is the main method. ωB97M(2) is a double hybrid.", "CCSD(T)": "On restricted Hartree–Fock orbitals, in x2c-TZVPPall, plus MP2's change on going to x2c-QZVPPall with added diffuse functions. Hf to Hg instead have cc-pwCVTZ-PP and cc-pwCVQZ-PP, with core potentials. The valence is correlated, with any shells just under it, and the rest is frozen. It isn't extrapolated to a complete basis.", "thermal_terms": "An ideal gas at 1 bar, of rigid rotors with PBE0-D3(BJ)'s unscaled harmonic vibrations. The entropy of modes under about 100 cm⁻¹ is damped by Grimme's formula. Only one conformer counts, so entropies and free energies of floppy molecules are rough. All the methods share these terms, and the spin–orbit shift.", "charges_and_bond_orders": "Intrinsic charges and spin populations come from the DFT code's own form of intrinsic atomic orbitals, and bond orders are Wiberg–Mayer indices in similar orbitals.", "spin_orbit_coupling": "Only degenerate radicals' first-order lowering is counted, from their PBE0 orbitals, or for a free atom from the DFT code's built-in PBE atom."}, "check_against_measurements": "This reaction counts as unchecked, as the check had too few cases like it. On 36 measured main-group bond enthalpies (nearly all to H, halogens or alkyls, and none of them to Ga or In), ωB97M-V is off by a mean of 10 kJ/mol (3.1%), and passes the marks that were set beforehand.", "check_of_the_search": "Of 139 random reactions that were searched again, with 2.5 times the effort and other random starts, 0 of 263 species and 2 of 32 saddles came out over 4 kJ/mol lower. The largest fall in a barrier was 41 kJ/mol (13%). The reaction enthalpies moved by a mean of 0.1 kJ/mol (0.04%). That leaves out 1 whose repeat hadn't ended.", "products_less_reactants": {"enthalpy_at_298_K_kJ_per_mol": {"ωB97M-V": 375.9, "PBE0-D3(BJ)": 359.8, "r²SCAN-D4": 353.0, "ωB97M(2)": 375.7, "CCSD(T)": 367.4}, "agreement": "The 5 values agree on its sign. They span 23 kJ/mol, or 6% of ωB97M-V's.", "its_parts_kJ_per_mol": {"ωB97M-V electronic energy": 394.2, "spin–orbit shift": -0.8, "PBE0-D3(BJ) zero-point energy": -25.0, "heating to 298 K": 7.5}, "PBE0-D3(BJ)_entropy_at_298_K_J_per_mol_K": 145, "ωB97M-V_Gibbs_energy_at_1_bar_kJ_per_mol": {"298 K": 333, "500 K": 303, "700 K": 273}, "D3(BJ)_dispersion's_part_of_PBE0's_value_kJ_per_mol": 2.5}, "the_broken_bond_in_PBE0-D3(BJ)": {"ligand": "OH", "distances_Å": {"P–O": 1.657}, "bond_order": 0.85, "relaxed_force_constant_N_per_m": 416, "ligand's_intrinsic_charge_e": -0.4, "ligand's_Bader_charge_e": -0.75, "electronic_energy_to_part_the_unrelaxed_fragments_kJ_per_mol": 378, "their_relaxation_afterwards_kJ_per_mol": {"the rest": 0, "the ligand": 0}}, "ceilings_on_the_rate": {"method": "A rough ceiling, as no path was searched: the equilibrium constant, times the rate at which the two products would rejoin if every collision of hard spheres 5 Å across did so, and at most kT/h. A barrier to rejoining, a change of spin or the need to line up makes the real rate lower, perhaps by powers of ten. It's the forward rate alone, in the high-pressure limit, so a small molecule at a reactor's pressure can be far slower, and a surface far faster. The rates aren't checked against measurements, and an error of 10 kJ/mol changes one 8-fold at 300 °C. The methods share their entropies, whose error can be tenfold too, and isn't in the spread.", "200 °C": {"log10_of_the_rate_per_s": {"ωB97M-V": -23.8, "PBE0-D3(BJ)": -22.0, "r²SCAN-D4": -21.3, "ωB97M(2)": -23.8, "CCSD(T)": -22.9}, "spread_across_methods_in_powers_of_ten": 2.5, "in_ωB97M-V": {"set_by": "the products' parting", "ΔH_kJ_per_mol": 378, "log10_of_the_prefactor_of_exp(−ΔH/RT)_per_s": 17.9}}, "300 °C": {"log10_of_the_rate_per_s": {"ωB97M-V": -16.6, "PBE0-D3(BJ)": -15.1, "r²SCAN-D4": -14.5, "ωB97M(2)": -16.6, "CCSD(T)": -15.8}, "spread_across_methods_in_powers_of_ten": 2.1, "in_ωB97M-V": {"set_by": "the products' parting", "ΔH_kJ_per_mol": 378, "log10_of_the_prefactor_of_exp(−ΔH/RT)_per_s": 17.8}}, "400 °C": {"log10_of_the_rate_per_s": {"ωB97M-V": -11.5, "PBE0-D3(BJ)": -10.2, "r²SCAN-D4": -9.7, "ωB97M(2)": -11.5, "CCSD(T)": -10.8}, "spread_across_methods_in_powers_of_ten": 1.8, "in_ωB97M-V": {"set_by": "the products' parting", "ΔH_kJ_per_mol": 378, "log10_of_the_prefactor_of_exp(−ΔH/RT)_per_s": 17.8}}}, "species": [{"species": "PH2(OH)", "name": "hydroxyphosphine", "formula": "H3OP", "spin": "singlet", "starts_relaxed": {"by the learned potential": 24, "by DFT, until clearly higher": 4}, "in_PBE0-D3(BJ)": {"bonds_to_the_centre": [{"ligand": "H", "count": 2, "distances_Å": {"P–H": 1.422}, "bond_order": 0.96, "relaxed_force_constant_N_per_m": 318, "ligand's_intrinsic_charge_e": -0.02}, {"ligand": "OH", "count": 1, "distances_Å": {"P–O": 1.657}, "bond_order": 0.85, "relaxed_force_constant_N_per_m": 416, "ligand's_intrinsic_charge_e": -0.4}], "angles_degrees": {"H–P–H": [92], "H–P–O": [98]}, "centre's_charge_e": {"intrinsic": 0.45, "Bader": 1.8}, "dipole_moment_D": 0.69, "highest_filled_level_eV": -7.36, "orbital_gap_eV": 6.64, "zero_point_energy_kJ_per_mol": 82.9, "entropy_at_298_K_J_per_mol_K": 251, "strongest_harmonic_infrared_bands_[cm⁻¹,km/mol]": [[267, 88], [814, 121], [1134, 58], [2373, 166], [3912, 120]], "atoms_Å": "P 0.000 0.000 0.000; H 0.657 -1.185 0.434; H 1.167 0.786 0.209; O -0.795 0.366 1.407; H -1.708 0.579 1.210"}}, {"species": "PH2", "name": "phosphorus dihydride", "formula": "H2P", "spin": "doublet", "⟨S²⟩_in_ωB97M-V": 0.753, "starts_relaxed": {"by the learned potential": 8, "by DFT, until clearly higher": 3}, "in_PBE0-D3(BJ)": {"bonds_to_the_centre": [{"ligand": "H", "count": 2, "distances_Å": {"P–H": 1.423}, "bond_order": 1.0, "relaxed_force_constant_N_per_m": 329, "ligand's_intrinsic_charge_e": 0.01}], "angles_degrees": {"H–P–H": [91]}, "centre's_charge_e": {"intrinsic": -0.02, "Bader": 1.03}, "centre's_intrinsic_spin_population": 1.05, "dipole_moment_D": 0.58, "highest_filled_level_eV": -7.24, "orbital_gap_eV": 4.13, "zero_point_energy_kJ_per_mol": 35.3, "entropy_at_298_K_J_per_mol_K": 213, "strongest_harmonic_infrared_bands_[cm⁻¹,km/mol]": [[1116, 17], [2388, 48], [2398, 57]], "atoms_Å": "P 0.000 0.000 0.000; H -0.328 -0.285 1.355; H 1.155 -0.830 0.067"}}, {"species": "OH", "name": "hydroxyl radical", "formula": "HO", "smiles": "[OH]", "spin": "doublet", "⟨S²⟩_in_ωB97M-V": 0.753}], "run_times": ["search over shapes, conformers and spins, with the learned potential OrbMol-v2, 3 runs (2 to 5 atoms): 6 to 14 s each on 4 vCPUs (AMD EPYC, Intel Xeon).", "PBE0-D3(BJ) relaxations and vibrations, in the DFT code, 3 runs (2 to 5 atoms): 5 to 16 s each on 4 vCPUs (AMD EPYC).", "single points in four functionals, with PBE0's charges and bond orders, in the DFT code, 3 runs (2 to 5 atoms): 8 to 21 s each on 4 vCPUs (AMD EPYC).", "CCSD(T) in a triple-zeta basis, and MP2 in a quadruple-zeta one, in the DFT code, 3 runs (2 to 5 atoms): 3 to 4 s each on 4 vCPUs (AMD EPYC).", "PBE0-D3(BJ) single points of the two unrelaxed fragments, in the DFT code (3 atoms): 4 s on 4 vCPUs (AMD EPYC)."]}